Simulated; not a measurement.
{"formula": "Ti9NbZn2", "space_group": "P4/mmm", "property": "altermagnetism and spin splitting", "method": {"name": "r²SCAN", "program": "dft", "known_error": "Its classing of a given order agreed with a second analysis for all 137 antiferromagnets in our tests, so it is as sure as the calculated order and structure."}, "notes": ["The remaining notes are on the crystal's structure and ground state.", "r²SCAN can give a metal moments that are too large, or that the real one lacks, and can choose the wrong order."], "values": {"is_altermagnet": false, "largest_spin_moment_within_a_sphere_μB": 0.83, "best_other_order_less_best_altermagnet_meV_per_magnetic_atom": -8.9}, "structure": {"cell": {"a": 4.039, "c": 12.275}, "sites": [["Ti", "1a", 0, 0, 0], ["Ti", "2e", 0, 0.5, 0.5], ["Ti", "2g", 0, 0, 0.3401], ["Ti", "4i", 0, 0.5, 0.1713], ["Nb", "1c", 0.5, 0.5, 0], ["Zn", "2h", 0.5, 0.5, 0.3378]], "relaxed_in": "r²SCAN", "starting_structure": "a calculated one from the Alexandria database"}, "ground_state": {"method": "r²SCAN", "program": "dft", "energy_above_hull_meV_per_atom": 54, "magnetic_order": "antiferromagnetic"}, "notes_on_the_results": {"notes": ["In the calculated order, spins are opposed in all of the Ti3–Ti3 pairs at 3.92 Å and in all at 4.04 Å. An element's sites are numbered as they come in the structure. The real crystal's pattern can be another.", "It isn't an altermagnet, since a translation takes one spin's atoms to the other's, which makes the two spins' bands the same at every k-point. Of the orders that were searched, the best altermagnet lies 8.9 meV per magnetic atom higher. That compares the best order of each sort on the structure and k-points of the search's rougher runs, and so leaves out what each gains by relaxing."]}}